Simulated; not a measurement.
{"formula": "W7O17(PO4)2", "space_group": "P2_1/c", "property": "relaxed structure and formation energy", "method": {"name": "r²SCAN+U (U = 3 eV on W)", "program": "dft", "known_error": "On oxides and halides with a U in our tests, it missed measured formation enthalpies by 0.03 eV per atom and volumes by 1% on average. Its competing phases and elements may have used any of our builds. Put on one zero, their energies agreed within 0.13 meV per atom in nine of ten, but about one magnetic run in fifty ended in another state."}, "notes": ["A learned potential took the relaxation's first steps, and DFT finished it. No distortion of lower symmetry was looked for, except any that an order of spins or orbitals brings, so the crystal may be unstable against one.", "The values with spin–orbit coupling rest on a further run, with no atom moved and the spins started along c. All the others leave it out.", "The hull is built from a list of measured and predicted phases of these elements, in the same method. Most of those were relaxed by a learned potential and then loosely by DFT, which in a few left the potential's cell as it was.", "The energies of the metals with a U, and of O₂, F₂ and Cl₂, each have a shift that is fitted to measured formation enthalpies.", "The states at the Fermi level are averaged over about 0.1 eV.", "A label such as W1 counts that element's sites, in the structure's order.", "The formation energy is relative to W's fitted energy, black P (measured enthalpies usually start from red P or else from white P, which lies higher) and O₂'s fitted energy.", "Our list of phases has no other structure of this formula, so none was compared.", "The formation energy isn't corrected for spin–orbit coupling.", "The magnetic orders were compared without spin–orbit coupling, which is strong on W, and can change which is lowest.", "r²SCAN+U can choose the wrong magnetic order, or give one to a crystal that really has none.", "A U can give moments to a compound with one d electron that really has none, as it does the metal SrVO₃, and VO₂, whose ions really pair."], "caution": "Some of these results are doubtful; see the notes after them.", "structure": {"cell": {"a": 5.312, "b": 6.581, "c": 27.229, "beta": 100.94}, "sites": [["W", "2a", 0, 0, 0], ["W", "4e", 0.1078, 0.1562, 0.6135], ["W", "4e", 0.3331, 0.5088, 0.3297], ["W", "4e", 0.4435, 0.1726, 0.4441], ["P", "4e", 0.1936, 0.7009, 0.2089], ["O", "2d", 0.5, 0, 0.5], ["O", "4e", 0.0674, 0.1955, 0.7964], ["O", "4e", 0.0579, 0.1686, 0.06], ["O", "4e", 0.0768, 0.6537, 0.3486], ["O", "4e", 0.1723, 0.5093, 0.1766], ["O", "4e", 0.1933, 0.5181, 0.908], ["O", "4e", 0.1843, 0.19, 0.9677], ["O", "4e", 0.2798, 0.6393, 0.2638], ["O", "4e", 0.3074, 0.6455, 0.5249], ["O", "4e", 0.3001, 0.5237, 0.0846], ["O", "4e", 0.385, 0.1556, 0.8846], ["O", "4e", 0.4203, 0.1916, 0.1444], ["O", "4e", 0.3955, 0.6558, 0.6954]], "relaxed_in": "r²SCAN+U (U = 3 eV on W)", "before_relaxation": {"source": "a calculated one from the Materials Project", "space_group": "P2_1/c", "cell": {"a": 5.416, "b": 6.715, "c": 27.815, "beta": 101.23}, "sites": [["W", "2a", 0, 0, 0], ["W", "4e", 0.1117, 0.1612, 0.6144], ["W", "4e", 0.3309, 0.5028, 0.3286], ["W", "4e", 0.4421, 0.1692, 0.4435], ["P", "4e", 0.2005, 0.6978, 0.2089], ["O", "2d", 0.5, 0, 0.5], ["O", "4e", 0.0523, 0.1899, 0.7977], ["O", "4e", 0.0603, 0.1689, 0.0613], ["O", "4e", 0.0882, 0.6607, 0.349], ["O", "4e", 0.1741, 0.5106, 0.1766], ["O", "4e", 0.1814, 0.5118, 0.9089], ["O", "4e", 0.2027, 0.1841, 0.9677], ["O", "4e", 0.2716, 0.6339, 0.2631], ["O", "4e", 0.293, 0.6559, 0.5266], ["O", "4e", 0.3176, 0.5145, 0.087], ["O", "4e", 0.3878, 0.1577, 0.8838], ["O", "4e", 0.4108, 0.1822, 0.1471], ["O", "4e", 0.4124, 0.6669, 0.6981]]}}, "values": {"formation_energy_eV_per_atom": -2.264, "energy_above_hull_meV_per_atom": 0, "band_gap_eV": 0.0, "states_at_fermi_level_per_eV_per_atom": 0.06, "unenhanced_sommerfeld_coefficient_mJ_per_K2_per_mol_of_atoms": 0.14, "density_g_per_cm3": 6.21, "volume_Å3_per_atom": 13.74, "magnetic_order": "ferromagnetic", "kind_of_order_is_decided_in_this_method": false, "net_moment_μB_per_formula_unit": 1.93, "band_gap_with_spin_orbit_eV": 0.0, "states_at_fermi_level_with_spin_orbit_per_eV_per_atom": 0.08, "dimensions_of_bonding": 3, "is_polar": false, "nearest_neighbours_Å": {"P–O": 1.52, "W–O": 1.81}, "neighbours": {"W1, W2, W3 and W4": "6 O at 1.81 to 2.03 Å [WO₆ octahedron, uneven bonds, angles 85 to 95°]", "P": "4 O (1 at 1.52 and 3 at 1.53 Å)", "O1, O3, O4, O6, O7, O9, O10, O11 and O12": "2 W at 1.81 to 1.99 Å (161 to 180° apart)", "O2, O5, O8 and O13": "1 P at 1.52 to 1.53 Å and 1 W at 1.96 to 2.03 Å (P–O–W 151 to 173°)"}, "shortest_distances_of_other_pairs_Å": {"W–W": 3.72}, "lowest_mixture_of_other_formulas": [{"formula": "W3O7(PO4)", "space_group": "P2_12_12_1", "share_of_atoms": 0.882, "formation_energy_eV_per_atom": -2.272, "structure_is_from": "the Materials Project"}, {"formula": "WO3", "space_group": "Pbcn", "share_of_atoms": 0.118, "formation_energy_eV_per_atom": -2.2, "structure_is_from": "the Materials Project"}], "energy_above_that_mixture_meV_per_atom": -1}, "notes_on_the_results": {"notes": ["Through their 6 O, W1 and W4 each share corners with 6 W (W–O–W 161 to 180°). Through its 6 O, W2 shares corners with 5 W (W–O–W 161 to 176°) and 1 P. Through its 6 O, W3 shares corners with 3 W (W–O–W 161 to 179°) and 3 P. Through its 4 O, P shares corners with 4 W.", "The relaxed crystal is itself among the listed phases, one from the Materials Project, and the Materials Project or the COD lists a sample in its space group.", "The magnetic order is undecided, since the lowest states are too close to rank with confidence.", "Occupations of the d shells' natural orbitals, out of 1 for each spin, with U = 3 eV on W: W1, majority 0.52 × 2, 0.44, 0.37, 0.36 and minority 0.36, 0.35, 0.26, 0.24 × 2; W2, majority 0.41 × 2, 0.38, 0.37, 0.36 and minority 0.37 × 2, 0.31, 0.29 × 2; W3, majority 0.38, 0.37 × 3, 0.33 and minority 0.37 × 2, 0.32 × 2, 0.31; W4, majority 0.47 × 2, 0.42, 0.37 × 2 and minority 0.36 × 2, 0.28, 0.26 × 2.", "The electrons with a U may settle in several states, and this is the lowest that a search found in this cell.", "Its Fermi level lies about 1.0 eV above a gap of about 1.2 eV, with 4 electrons between them for every 68 atoms.", "The crystal comes out as a metal with its U, which suits insulators: a U favours moments, and an order of charges or orbitals that would open a gap can be missed."]}, "run_times": {"relaxation_and_ground_state": ["The learned potential PET-MAD, first guess at the structure, which DFT may not use (68 atoms): 24 s on 4 vCPUs (AMD EPYC).", "r²SCAN+U single point, 28 runs: from 7 s (68 atoms, 12 k-points, light settings) to 13 min (136 atoms, 12 k-points, spin-polarised, light settings) on 16 vCPUs, summing to 61 min.", "r²SCAN+U search for the lowest filling of the orbitals, 2 runs (68 atoms, 9 k-points, spin-polarised, light settings): 74 s to 6.2 min each on 16 vCPUs (Intel Xeon).", "r²SCAN+U relaxation, 9 runs (68 atoms): from 61 s (40 k-points, 7 steps) to 9.6 min (96 k-points, spin-polarised, 6 steps) on 16 vCPUs (Intel Xeon), summing to 47 min.", "r²SCAN+U single point with band energies, 2 runs (68 atoms, 96 k-points, spin-polarised): 3.0 min (bands at 10 k-points) and 5.8 min (bands at 80 k-points) on 16 vCPUs (Intel Xeon).", "r²SCAN+U single point with density of states (68 atoms, 30 k-points, 240-point k-mesh for the density of states, spin-polarised): 3.3 min on 16 vCPUs (Intel Xeon).", "r²SCAN+U+SOC single point with density of states (68 atoms, 30 k-points, 240-point k-mesh for the density of states): 12 min on 16 vCPUs (Intel Xeon).", "Together these used 37 vCPU-hours."]}}